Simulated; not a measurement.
{"formula": "Ba2Lu2O5", "space_group": "P4/mmm", "property": "Seebeck coefficient against doping and temperature", "of": {"carriers": "holes"}, "method": {"name": "Boltzmann equation at a constant relaxation time, on r²SCAN's bands with spin–orbit coupling", "program": "The DFT code and BoltzTraP2 26.3.1", "known_error": "In our only tests with gaps over 1 eV in r²SCAN, on three oxides and TiCoSb, whose gaps reach 2.2 eV, it fell short of all 14 measured coefficients, typically by a third. Our checks add no k-points between the lines that a note describes, so a value can occasionally be off by several times what they show, above all where many bands cross near an edge, as in a supercell."}, "notes": ["r²SCAN puts lutetium's filled 4f level too high, which may make the holes too heavy. In our tests on 66 wide-gap oxides of Lu, their conductivity mass in r²SCAN was typically 1.5 times that on HSE06's bands, and in 20 it was over twice that.", "Each mass is that of one parabolic band with as many holes and the same conductivity or Seebeck coefficient.", "While one sign of carrier conducts, the coefficient depends on how the relaxation time changes with energy, and not on its length. The second set of values has scattering in proportion to the density of states, which in doped crystals missed measurements by more, nearly always falling short, and sometimes had the wrong sign.", "Doping only moves the Fermi level in the static crystal's bands, which is crude at 10²¹ per cm³. Phonon drag and polarons are left out, and whether the crystal can be so doped or so heated isn't calculated.", "The remaining notes are on the crystal's structure and ground state.", "The gap in r²SCAN is typically 20 to 30% too narrow, by our tests."], "caution": "Some of these results are doubtful; see the notes after them.", "values": {"net_doping_per_cm3": [1e+18, 1e+19, 1e+20, 1e+21], "seebeck_coefficient_microvolt_per_K": {"300 K": [674, 476, 282, 114], "600 K": [772, 573, 376, 191], "900 K": [824, 625, 428, 235]}, "seebeck_coefficient_with_scattering_by_density_of_states_microvolt_per_K": {"300 K": [620, 422, 230, 77], "600 K": [714, 515, 319, 136], "900 K": [765, 567, 369, 178]}, "seebeck_coefficient_by_axis_microvolt_per_K": {"a": {"300 K": [674, 476, 282, 114], "600 K": [772, 574, 376, 191], "900 K": [824, 625, 428, 235]}, "c": {"300 K": [644, 446, 247, null], "600 K": [null, null, null, null], "900 K": [null, null, null, null]}}, "conductivity_over_relaxation_time_1e18_per_ohm_m_s": {"300 K": [0.012, 0.12, 1.2, 10], "600 K": [0.01, 0.1, 1.0, 9.4], "900 K": [0.0087, 0.087, 0.87, 8.3]}, "conductivity_over_relaxation_time_by_axis_1e18_per_ohm_m_s": {"a": {"300 K": [0.018, 0.18, 1.7, 15], "600 K": [0.015, 0.15, 1.5, 14], "900 K": [0.013, 0.13, 1.3, 12]}, "c": {"300 K": [0.00012, 0.0012, 0.011, null], "600 K": [null, null, null, null], "900 K": [null, null, null, null]}}, "fermi_level_below_the_valence_band_top_eV": {"300 K": [-0.14, -0.08, -0.02, 0.07], "600 K": [-0.34, -0.22, -0.1, 0.04], "900 K": [-0.56, -0.38, -0.2, -0.01]}, "conductivity_mass_in_electron_masses": {"300 K": [2.4, 2.4, 2.4, 2.7], "600 K": [2.8, 2.8, 2.8, 3.0], "900 K": [3.2, 3.2, 3.2, 3.4]}, "seebeck_mass_in_electron_masses": {"300 K": [4.1, 4.1, 4.1, 4.2], "600 K": [4.3, 4.3, 4.3, 4.4], "900 K": [4.3, 4.3, 4.3, 4.3]}, "highest_power_factor_over_relaxation_time_1e10_W_per_m_K2_s": {"300 K": 14, "600 K": 34, "900 K": 46}, "doping_at_that_power_factor_per_cm3": {"300 K": 7e+20, "600 K": 1e+21, "900 K": 1e+21}, "seebeck_coefficient_at_that_power_factor_microvolt_per_K": {"300 K": 140, "600 K": 191, "900 K": 235}, "gap_of_these_bands_eV": 2.18}, "structure": {"cell": {"a": 4.307, "c": 8.331}, "sites": [["Ba", "1a", 0, 0, 0], ["Ba", "1b", 0, 0, 0.5], ["Lu", "2h", 0.5, 0.5, 0.2465], ["O", "1c", 0.5, 0.5, 0], ["O", "4i", 0, 0.5, 0.2869]], "relaxed_in": "r²SCAN", "starting_structure": "a calculated one from the Open Quantum Materials Database"}, "ground_state": {"method": "r²SCAN", "program": "dft", "energy_above_hull_meV_per_atom": 68, "magnetic_order": "none"}, "notes_on_the_results": {"notes": ["The bands have a gap of 2.18 eV, against a gap of 2.36 eV without spin–orbit coupling.", "Within 0.3 eV of their top, the valence bands have maxima at Γ (one valley), at Γ (one valley, 0.03 eV lower), at Z (one valley, 0.14 eV lower), at Γ (one valley, 0.17 eV lower) and further off at other points. Valleys with a barrier of under 15 meV between them count as one. Where two bands cross, the interpolation can make the crossing look like a valley.", "The sums count the calculated bands' states within 1.2 eV of the band edges, with BoltzTraP2's limit on the Fermi function's argument (fd._FD_XMAX) set to 60. For the second set, our script finds the mean squared velocity at each energy in bins of 0.005 meV, on up to eight randomly shifted k-meshes.", "BoltzTraP2 interpolated the bands from 272 k-points that symmetry leaves distinct, and misses further points near the edges by about 1 meV. The crystal's lattice planes lie up to 8.3 Å apart, so each k-point near a band edge was put on a line of 12 across the zone, at right angles to those planes. As a check, the sums were repeated with lines of half as many, and with a Fourier series that is smoother from one line to the next, each time with other random shifts. That changes the given tables of Seebeck coefficients and conductivities by 5% or less, with a coefficient's size taken as at least 86 μV/K and at most 500. Any that it changes by over 5%, or doesn't give, is null, as is an axis's coefficient wherever its conductivity is. So is any mass or power factor that rests on one, or itself changes by over 10%, or whose best doping isn't settled.", "The values without an axis are for grains of all orientations side by side. It can conduct under 5% as well along c as it does at best, so the coefficient there is of little use.", "The highest power factor is sought among the dopings of 10¹⁷ to 10²¹ per cm³ that give the coefficient the carriers' own sign, and leave the Fermi level within 0.5 eV of the gap. At 600 and 900 K it is still rising at one of those limits.", "The remaining notes are on the crystal's structure and ground state.", "Another structure of this formula, one built by analogy in space group Pbam, lies 38 meV per atom below the crystal."]}, "run_times": {"this_property": ["r²SCAN+SOC single point with band energies, 2 runs (9 atoms, 64 k-points): 11 s (bands at 40 k-points) and 19 s (bands at 99 k-points) on 16 vCPUs (AMD EPYC).", "r²SCAN+SOC single point with band energies (9 atoms, 64 k-points, bands at 3 k-points): 16 s on 4 vCPUs (AMD EPYC).", "r²SCAN+SOC single point with band energies (9 atoms, 64 k-points, bands at 176 k-points): 2.2 min on 4 vCPUs (Intel Xeon).", "BoltzTraP2, band interpolation and Boltzmann transport, 3 runs (9 atoms, 11 bands): from 19 s (151 irreducible k-points) to 28 s (272 irreducible k-points) on 4 vCPUs (AMD EPYC), summing to 70 s.", "BoltzTraP2, band interpolation and search for valleys (9 atoms, 11 bands, 102 irreducible k-points): 2 s on 4 vCPUs (AMD EPYC).", "Together these used 23 vCPU-minutes."]}}